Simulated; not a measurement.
{"material": "amorphous SiO₂/largely crystalline HfO₂ with an oxide layer of 75% Th and 25% B", "family": "dipole layers between amorphous silica and largely crystalline hafnia", "design": {"dopant": "B", "codopant": "Th", "share": 75}, "added_cations_1e14_per_cm2": {"B": 1.81, "Th": 5.44}, "method": "Learned potentials made this structure. NEP89 quenched the two films, and PET-MAD relaxed them, and then, with every mass set to 25 u, melted the middle of the stack at 5000 K, held it at 3200 K for 4.5 ps, cooled it to 1400 K in 9 ps and then to 100 K, and relaxed it. r²SCAN at 500 eV (PAW, Γ point, dipole correction) then relaxed it for up to 12 steps, towards 0.12 eV/Å. Atoms tagged 0 stayed where the potentials put them, and those tagged 2 moved as one body. The undoped stacks' and crystalline oxides' values were calculated beforehand in the DFT code, with the same PAW files. A threshold shift is the vacuum step of a blank, which is the same stack with a layer of HfO₂, less this stack's.", "check_against_measurements": "This method missed its check: for six elements, differences between mean shifts were 0.32 V off, where 0.25 was allowed and predicting no change gives 0.44. That supports a large change's direction, and not its size. The other quantities are unchecked. No measured shift was compared for B. No measured shift was compared for Th.", "limits": "There is no silicon channel, gate metal or fixed charge, and the layer was put at the interface by hand. The potentials have no explicit long-range electrostatics. PET-MAD's energies favour large dipoles more than r²SCAN's do, so it probably exaggerates differences between layers. The slab's free faces can set its gap. The melt's height is fixed by an assumed volume for each oxide, which the added thickness mostly repeats.", "note": "This is one small glass. Its step scatters from glass to glass by 0.6 to 1.2 V, depending on the layer, so only the mean of many is a prediction. A state's shares are as the DFT code divides it among the atoms, and another division would give other shares.", "zero_of_the_shifts": "The blank only adds HfO₂ to HfO₂, which should shift nothing, yet its vacuum step lies 0.26 ± 0.05 V from that of the stack with no layer, for an unknown cause. So the zero of these shifts is unsure by about that much, and those from the blank were mostly more negative than the measured ones.", "threshold_shift_of_all_cells_V": {"mean": -0.376, "standard_error": 0.064, "cells": 128, "mean_from_the_stack_with_no_layer": -0.111}, "r2SCAN": {"vacuum_step_hafnia_less_silica_eV": -1.44, "slab_gap_eV": 4.504, "highest_filled_state_shares": {"Si": 0.02, "O": 0.95, "Hf": 0.01, "Th": 0.02, "B": 0.0}, "lowest_empty_state_shares": {"Si": 0.0, "O": 0.39, "Hf": 0.6, "Th": 0.01, "B": 0.0}, "threshold_shift_V": 0.2, "largest_force_left_eV_per_angstrom": 0.072, "dopants": {"B": {"effective_coordination_number": 2.99, "oxygen_bond_angstrom": 1.371, "share_of_its_oxygens_on_Si": 0.33, "share_of_its_oxygens_on_Hf": 0.33}, "Th": {"effective_coordination_number": 6.07, "oxygen_bond_angstrom": 2.36, "share_of_its_oxygens_on_Si": 0.3, "share_of_its_oxygens_on_Hf": 0.63}}, "Si_O_Si_bridges": 41, "oxygens_on_one_Si": 14, "O_O_bonds": 0}, "structure_from_the_learned_potentials": {"cell_angstrom": [10.5, 10.5, 30.0], "elements": "Si Si O O O O Si Si O Si Si Si O O Si O O O O O Si Si Si O Si Si O O Si Si O Si O O O O O Si Si O O O O O O O O O O O Si O Si O O O Si O O O Si O O O O O O O O Si Si O O O O O Hf Hf Hf O O O Hf O O O O O Hf O Hf O Hf O O O O Hf O O Hf O Hf Hf Hf O O Hf Hf O Hf O O O O O Hf O O O O O Hf Hf Hf O Hf O Hf O O O O O O Hf O O O O O Hf O Hf O O O O O O Th Th Th O B O O O Th Th O O O O B O Th", "tags": "11101110100010000010101010011111000100001110011001001010010111100110010111211111121212222121212112221222111211222212111221212112221111222222112111111111111111111111111", "positions_angstrom": [[0.027, 0.155, 11.129], [8.213, 0.962, 9.409], [1.908, 5.736, 9.831], [2.651, 1.291, 7.475], [7.362, 6.188, 17.137], [7.775, 2.314, 10.179], [2.947, 8.375, 12.982], [8.625, 1.405, 6.365], [5.098, 4.082, 13.701], [2.862, 2.906, 7.405], [1.826, 6.92, 8.758], [10.411, 3.842, 6.316], [5.676, 1.03, 18.754], [6.499, 3.457, 7.638], [7.624, 4.631, 7.683], [4.256, 3.054, 6.484], [7.015, 5.874, 6.859], [8.949, 10.359, 5.943], [3.127, 9.296, 14.351], [7.37, 8.236, 5.817], [7.056, 9.276, 14.131], [3.783, 0.12, 7.512], [2.406, 4.222, 10.143], [3.461, 9.398, 6.481], [8.768, 8.26, 11.784], [7.291, 8.768, 9.023], [8.755, 1.414, 8.008], [9.788, 7.008, 12.075], [7.978, 7.271, 16.095], [7.94, 3.903, 10.539], [7.734, 8.358, 13.003], [0.195, 3.057, 11.628], [2.096, 7.242, 5.612], [6.136, 8.044, 8.133], [7.091, 1.838, 5.879], [0.875, 3.519, 13.005], [9.135, 4.276, 7.228], [0.604, 6.722, 6.099], [6.324, 7.329, 6.67], [3.176, 3.6, 8.864], [1.096, 3.259, 10.317], [5.685, 9.882, 13.457], [9.34, 3.983, 11.423], [7.843, 4.937, 9.246], [9.776, 2.42, 5.733], [7.844, 8.126, 10.434], [1.7, 8.318, 9.559], [1.421, 3.504, 6.898], [3.222, 7.095, 7.935], [7.935, 10.496, 14.714], [3.409, 7.758, 6.457], [8.639, 8.682, 8.064], [6.365, 3.452, 12.966], [4.869, 7.239, 5.948], [3.502, 8.955, 11.526], [10.0, 7.893, 5.834], [8.78, 8.806, 6.416], [1.594, 0.045, 10.71], [7.026, 10.352, 9.271], [6.795, 4.267, 11.622], [5.226, 0.963, 13.592], [7.648, 3.344, 14.005], [8.943, 6.487, 15.087], [5.224, 0.85, 7.288], [3.758, 9.966, 8.973], [6.728, 8.117, 15.316], [3.218, 4.298, 11.513], [0.204, 5.249, 5.479], [0.657, 6.54, 7.716], [2.698, 9.461, 10.172], [5.748, 2.313, 6.766], [9.569, 0.243, 9.862], [5.58, 1.305, 15.153], [3.492, 2.371, 20.491], [7.791, 2.494, 24.516], [5.831, 4.23, 18.846], [7.299, 5.76, 19.105], [4.528, 4.073, 20.444], [4.891, 7.644, 20.271], [3.352, 4.27, 18.548], [1.041, 7.63, 18.808], [2.541, 5.999, 24.51], [10.337, 7.803, 20.392], [10.233, 2.497, 24.459], [9.445, 2.879, 15.899], [7.793, 5.993, 24.511], [2.534, 9.498, 24.513], [10.186, 7.75, 22.502], [8.937, 7.746, 24.089], [5.156, 9.262, 17.396], [6.35, 9.494, 22.988], [6.489, 7.631, 19.092], [8.938, 0.743, 24.091], [1.242, 4.26, 15.524], [7.464, 4.24, 22.699], [8.97, 6.283, 20.11], [1.77, 7.677, 16.231], [3.685, 0.745, 24.089], [4.937, 0.744, 22.504], [7.466, 0.742, 22.703], [7.608, 1.833, 15.572], [4.937, 7.743, 22.502], [3.685, 7.747, 24.086], [3.687, 4.246, 24.09], [10.21, 0.658, 20.269], [5.975, 9.502, 20.841], [3.263, 2.409, 16.45], [1.101, 5.999, 22.983], [4.627, 3.795, 17.021], [1.167, 0.719, 15.731], [6.351, 5.993, 22.988], [7.465, 7.745, 22.701], [4.937, 4.244, 22.506], [10.188, 0.745, 22.503], [3.811, 7.135, 18.41], [10.234, 5.998, 24.456], [2.281, 5.961, 19.085], [8.309, 1.09, 19.91], [2.978, 9.925, 17.18], [2.215, 7.749, 22.694], [2.216, 0.748, 22.697], [6.532, 3.064, 16.857], [6.35, 2.491, 22.989], [7.162, 2.431, 18.825], [1.098, 9.498, 22.984], [0.414, 2.537, 20.741], [4.688, 0.809, 20.451], [10.229, 9.498, 24.458], [1.102, 2.497, 22.986], [2.54, 2.498, 24.514], [6.097, 5.926, 20.837], [0.51, 0.774, 18.422], [3.84, 9.642, 19.435], [7.993, 1.046, 17.392], [4.976, 9.494, 24.456], [8.938, 4.242, 24.086], [4.982, 2.494, 24.462], [4.983, 5.998, 24.462], [7.786, 9.494, 24.521], [2.216, 4.247, 22.699], [6.085, 2.53, 20.822], [10.138, 4.377, 20.325], [10.188, 4.243, 22.5], [3.067, 0.648, 15.389], [9.359, 9.232, 19.394], [8.793, 8.464, 16.888], [3.561, 5.942, 20.637], [10.314, 1.529, 11.935], [3.628, 1.264, 13.555], [8.473, 3.94, 19.262], [9.765, 4.586, 14.345], [0.909, 2.754, 17.087], [7.282, 9.694, 18.534], [9.767, 9.514, 11.963], [0.538, 7.086, 12.706], [0.849, 9.538, 20.934], [6.048, 1.889, 12.556], [3.603, 6.989, 13.567], [2.956, 4.689, 13.668], [3.916, 7.606, 16.015], [1.366, 8.17, 12.616], [0.935, 6.021, 13.426], [4.118, 5.33, 15.928], [0.943, 5.97, 20.839], [4.016, 9.638, 18.056], [0.719, 4.542, 18.651], [0.542, 9.225, 17.154]]}, "structure_after_r2SCAN": {"cell_angstrom": [10.5, 10.5, 30.0], "elements": "Si Si O O O O Si Si O Si Si Si O O Si O O O O O Si Si Si O Si Si O O Si Si O Si O O O O O Si Si O O O O O O O O O O O Si O Si O O O Si O O O Si O O O O O O O O Si Si O O O O O Hf Hf Hf O O O Hf O O O O O Hf O Hf O Hf O O O O Hf O O Hf O Hf Hf Hf O O Hf Hf O Hf O O O O O Hf O O O O O Hf Hf Hf O Hf O Hf O O O O O O Hf O O O O O Hf O Hf O O O O O O Th Th Th O B O O O Th Th O O O O B O Th", "tags": "11101110100010000010101010011111000100001110011001001010010111100110010111211111121212222121212112221222111211222212111221212112221111222222112111111111111111111111111", "positions_angstrom": [[-0.004, 0.162, 11.119], [8.197, 0.968, 9.406], [1.904, 5.743, 9.832], [2.651, 1.291, 7.475], [6.994, 6.319, 17.044], [7.742, 2.32, 10.166], [2.854, 8.399, 12.896], [8.625, 1.405, 6.365], [4.979, 4.146, 13.676], [2.862, 2.906, 7.405], [1.826, 6.92, 8.758], [10.411, 3.842, 6.316], [5.28, 1.173, 18.605], [6.499, 3.457, 7.638], [7.624, 4.631, 7.683], [4.256, 3.054, 6.484], [7.015, 5.874, 6.859], [8.949, 10.359, 5.943], [2.987, 9.357, 14.24], [7.37, 8.236, 5.817], [6.87, 9.373, 14.043], [3.783, 0.12, 7.512], [2.376, 4.216, 10.129], [3.461, 9.398, 6.481], [8.69, 8.315, 11.792], [7.291, 8.768, 9.023], [8.755, 1.414, 8.008], [9.675, 7.041, 12.073], [7.7, 7.352, 16.009], [7.88, 3.907, 10.53], [7.635, 8.441, 12.986], [0.141, 3.077, 11.598], [2.096, 7.242, 5.612], [6.136, 8.044, 8.133], [7.091, 1.838, 5.879], [0.79, 3.56, 12.976], [9.135, 4.276, 7.228], [0.604, 6.722, 6.099], [6.324, 7.329, 6.67], [3.176, 3.6, 8.864], [1.036, 3.286, 10.281], [5.539, 9.954, 13.29], [9.269, 3.99, 11.427], [7.843, 4.937, 9.246], [9.776, 2.42, 5.733], [7.802, 8.131, 10.435], [1.662, 8.337, 9.511], [1.421, 3.504, 6.898], [3.222, 7.095, 7.935], [7.727, 10.598, 14.648], [3.409, 7.758, 6.457], [8.639, 8.682, 8.064], [6.205, 3.509, 12.885], [4.869, 7.239, 5.948], [3.458, 8.947, 11.467], [10.0, 7.893, 5.834], [8.78, 8.806, 6.416], [1.558, 0.05, 10.686], [7.026, 10.352, 9.271], [6.698, 4.313, 11.554], [5.032, 1.016, 13.444], [7.494, 3.381, 13.906], [8.67, 6.529, 15.037], [5.224, 0.85, 7.288], [3.758, 9.966, 8.973], [6.475, 8.228, 15.22], [3.173, 4.27, 11.501], [0.204, 5.249, 5.479], [0.657, 6.54, 7.716], [2.659, 9.474, 10.131], [5.748, 2.313, 6.766], [9.545, 0.233, 9.851], [5.34, 1.341, 15.02], [3.075, 2.512, 20.318], [7.328, 2.619, 24.37], [5.447, 4.346, 18.708], [6.907, 5.882, 19.004], [4.111, 4.216, 20.287], [4.475, 7.782, 20.123], [2.96, 4.396, 18.357], [0.648, 7.763, 18.65], [2.079, 6.123, 24.364], [9.947, 7.928, 20.239], [9.77, 2.621, 24.313], [9.219, 2.952, 15.842], [7.33, 6.117, 24.365], [2.072, 9.622, 24.367], [9.724, 7.874, 22.356], [8.475, 7.87, 23.942], [4.837, 9.382, 17.318], [5.888, 9.618, 22.842], [6.115, 7.759, 19.016], [8.476, 0.868, 23.945], [0.984, 4.362, 15.478], [7.001, 4.365, 22.553], [8.575, 6.414, 19.983], [1.533, 7.808, 16.101], [3.222, 0.87, 23.943], [4.474, 0.868, 22.358], [7.003, 0.866, 22.557], [7.369, 1.94, 15.494], [4.475, 7.868, 22.356], [3.222, 7.871, 23.94], [3.225, 4.37, 23.944], [9.822, 0.773, 20.124], [5.537, 9.64, 20.704], [3.026, 2.521, 16.243], [0.639, 6.123, 22.837], [4.341, 3.909, 16.9], [0.929, 0.82, 15.56], [5.888, 6.117, 22.842], [7.002, 7.87, 22.555], [4.474, 4.369, 22.36], [9.726, 0.87, 22.357], [3.436, 7.279, 18.292], [9.771, 6.122, 24.31], [1.867, 6.089, 18.915], [7.919, 1.226, 19.812], [2.687, 10.076, 17.006], [1.752, 7.874, 22.548], [1.754, 0.873, 22.551], [6.241, 3.178, 16.724], [5.888, 2.616, 22.843], [6.788, 2.543, 18.718], [0.636, 9.623, 22.837], [0.014, 2.658, 20.601], [4.276, 0.954, 20.3], [9.766, 9.623, 24.312], [0.639, 2.622, 22.839], [2.077, 2.622, 24.368], [5.655, 6.026, 20.696], [0.158, 0.858, 18.276], [3.429, 9.794, 19.282], [7.653, 1.151, 17.316], [4.513, 9.618, 24.31], [8.476, 4.367, 23.94], [4.519, 2.618, 24.316], [4.521, 6.122, 24.316], [7.324, 9.619, 24.375], [1.753, 4.372, 22.553], [5.654, 2.657, 20.688], [9.741, 4.505, 20.176], [9.725, 4.368, 22.354], [2.832, 0.757, 15.196], [8.94, 9.371, 19.33], [8.506, 8.538, 16.811], [3.126, 6.068, 20.48], [10.286, 1.546, 11.904], [3.431, 1.309, 13.361], [8.057, 4.068, 19.183], [9.584, 4.66, 14.258], [0.693, 2.835, 17.003], [6.919, 9.81, 18.413], [9.707, 9.556, 11.98], [0.44, 7.117, 12.654], [0.464, 9.658, 20.794], [5.862, 1.966, 12.436], [3.49, 7.027, 13.502], [2.808, 4.732, 13.626], [3.704, 7.718, 15.932], [1.281, 8.183, 12.509], [0.821, 6.065, 13.395], [3.87, 5.448, 15.823], [0.539, 6.095, 20.689], [3.675, 9.79, 17.922], [0.315, 4.671, 18.51], [0.268, 9.353, 16.958]]}, "run_times": ["melt and quench of 2 cells with the learned potential PET-MAD, 64 runs (167 atoms): 2,367 to 5,486 s each on 4 vCPUs (AMD EPYC, Intel Xeon).", "r²SCAN relaxation, 128 runs (167 atoms): 151 to 1,305 s each on 16 vCPUs (AMD EPYC, Intel Xeon).", "HSE06 single point, 4 runs (167 atoms): 779 to 1,494 s each on 16 vCPUs (AMD EPYC, Intel Xeon)."]}